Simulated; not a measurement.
{"formula": "SmPtSn", "space_group": "Pnma", "property": "plasma frequency and Fermi velocity", "method": {"name": "r²SCAN", "program": "Our DFT code and BoltzTraP2 26.3.1", "known_error": "In our tests on 28 metals, its plasma frequencies missed the measured ones by 13% in the median and were mostly too high, most of all in the magnets Fe and FeSn, at 1.7 and 2.6 times the measured."}, "notes": ["BoltzTraP2 interpolated the bands from 2358 irreducible k-points. The sums over the Fermi surface are at 300 K, without spin–orbit coupling. The plasma frequency is Drude's, unscreened. All electrons are taken to have one mean free path λ, which isn't calculated. Correlations that make electrons heavier are left out.", "The remaining notes are on the crystal's structure and ground state.", "A real form can lie above another if it is made at high pressure or temperature. DFT can also misrank two forms, as r²SCAN puts rutile above anatase, and hcp Co above bcc.", "Sm is calculated as trivalent, with its 4f electrons held in the core, so their moment and levels are left out. Its PAW file is pslibrary's, regenerated with an added f projector that was set by agreement with VASP.", "The ground state's values with spin–orbit coupling are our DFT code's without it, plus the changes that VASP finds in r²SCAN, since our DFT code can't add it with our PAW files that hold 4f electrons in the core."], "values": {"plasma_frequency_eV": 3.55, "rms_fermi_velocity_1e5_m_per_s": 4.71, "resistivity_times_mean_free_path_1e-16_ohm_m2": 19.8, "lowest_plasma_frequency_eV": 2.89, "highest_plasma_frequency_eV": 4.49, "resistivity_times_mean_free_path_along_best_axis_1e-16_ohm_m2": 11.9, "resistivity_times_mean_free_path_along_worst_axis_1e-16_ohm_m2": 30.0}, "structure": {"cell": {"a": 7.356, "b": 4.591, "c": 8.026}, "sites": [["Sm", "4c", 0.012, 0.25, 0.1961], ["Pt", "4c", 0.288, 0.25, 0.9098], ["Sn", "4c", 0.1773, 0.25, 0.5845]], "relaxed_in": "r²SCAN", "starting_structure": "a calculated one from the Materials Project"}, "ground_state": {"method": "r²SCAN", "program": "our DFT code", "energy_above_hull_meV_per_atom": 9, "magnetic_order_without_4f_moments": "none"}, "notes_on_the_results": {"notes": ["The plasma frequency is 4.49 eV along b, 3.06 along c and 2.89 along a, with a root mean square of 3.55. On their own k-mesh, these sums have 0.49 states per eV and atom at the Fermi level.", "The resistivity times λ is 11.9 × 10⁻¹⁶ Ω m² along b, 29.3 along c and 30.0 along a, with a harmonic mean of 19.8.", "The remaining notes are on the crystal's structure and ground state.", "The crystal lies 9 meV per atom above another structure of this formula, one from the Materials Project in space group P-62m."]}, "run_times": {"this_property": ["Our DFT code, r²SCAN single point with band energies, 10 runs (12 atoms, 168 k-points): from 10 s (bands at 60 k-points) to 51 s (bands at 1,179 k-points) on 16 vCPUs (AMD EPYC), summing to 4.1 min.", "BoltzTraP2, band interpolation and Boltzmann transport, 5 runs (12 atoms, 6 bands): from 3 s (60 irreducible k-points) to 33 s (2,358 irreducible k-points) on 4 vCPUs (AMD EPYC), summing to 51 s.", "Together these used 69 vCPU-minutes."]}}